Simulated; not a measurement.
{"formula": "Li2CdZnF6", "space_group": "R3", "property": "electric field gradients and quadrupole couplings", "method": {"name": "r²SCAN", "program": "dft", "known_error": "In our tests on 74 crystals, 83 quadrupole couplings of various elements lay typically 10% from the measured ones, and within 25% four times in five, though small ones can be far off."}, "notes": ["The gradients are for atoms at rest. Vzz is the tensor's principal value of largest size. A coupling is the size of eQVzz/h, for the isotope's tabulated quadrupole moment Q (Stone, IAEA, INDC(NDS)-0833, 2021). A site's number counts its element's sites in the structure's order.", "The remaining notes are on the crystal's structure and ground state.", "The gap of a halide in r²SCAN is typically 25 to 35% too narrow, by our tests."], "values": {"sites": {"Li1": {"Vzz_1e21_V_per_m2": 0.061, "asymmetry": 0.0, "isotope": "7Li", "quadrupole_coupling_size_MHz": 0.059, "highest_NQR_line_MHz": 0.03}, "Li2": {"Vzz_1e21_V_per_m2": 0.017, "asymmetry": 0.0, "isotope": "7Li", "quadrupole_coupling_size_MHz": 0.016, "highest_NQR_line_MHz": 0.008}, "Cd": {"Vzz_1e21_V_per_m2": 4.49, "asymmetry": 0.0}, "Zn": {"Vzz_1e21_V_per_m2": 1.16, "asymmetry": 0.0, "Vzz_axis": "along c", "isotope": "67Zn", "quadrupole_coupling_size_MHz": 3.42, "highest_NQR_line_MHz": 1.03}, "F1": {"Vzz_1e21_V_per_m2": 6.2, "asymmetry": 0.39}, "F2": {"Vzz_1e21_V_per_m2": 5.28, "asymmetry": 0.34}}}, "structure": {"cell": {"a": 5.211, "c": 14.018}, "sites": [["Li", "3a", 0, 0, 0], ["Li", "3a", 0, 0, 0.4955], ["Cd", "3a", 0, 0, 0.2126], ["Zn", "3a", 0, 0, 0.7046], ["F", "9b", 0.0081, 0.3231, 0.0995], ["F", "9b", 0.02, 0.6237, 0.2712]], "relaxed_in": "r²SCAN", "starting_structure": "a calculated one from the Alexandria database"}, "ground_state": {"method": "r²SCAN", "program": "dft", "energy_above_hull_meV_per_atom": 31, "magnetic_order": "none"}, "run_times": {"this_property": ["r²SCAN single point with electric field gradients (10 atoms, 7×7×7 k-mesh): 16 s on 4 vCPUs (Intel Xeon)."]}}